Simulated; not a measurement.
{"material": "amorphous SiO₂/largely crystalline HfO₂ with an oxide layer of 75% W and 25% Mo", "family": "dipole layers between amorphous silica and largely crystalline hafnia", "design": {"dopant": "W", "codopant": "Mo", "share": 25}, "added_cations_1e14_per_cm2": {"Mo": 1.81, "W": 5.44}, "method": "Learned potentials made this structure. NEP89 quenched the two films, and PET-MAD relaxed them, and then, with every mass set to 25 u, melted the middle of the stack at 5000 K, held it at 3200 K for 4.5 ps, cooled it to 1400 K in 9 ps and then to 100 K, and relaxed it. r²SCAN at 500 eV (PAW, Γ point, dipole correction) then relaxed it for up to 12 steps, towards 0.12 eV/Å. Atoms tagged 0 stayed where the potentials put them, and those tagged 2 moved as one body. The undoped stacks' and crystalline oxides' values were calculated beforehand in the DFT code, with the same PAW files. A threshold shift is the vacuum step of a blank, which is the same stack with a layer of HfO₂, less this stack's.", "check_against_measurements": "This method missed its check: for six elements, differences between mean shifts were 0.32 V off, where 0.25 was allowed and predicting no change gives 0.44. That supports a large change's direction, and not its size. The other quantities are unchecked. No measured shift was compared for Mo. No measured shift was compared for W.", "limits": "There is no silicon channel, gate metal or fixed charge, and the layer was put at the interface by hand. The potentials have no explicit long-range electrostatics. PET-MAD's energies favour large dipoles more than r²SCAN's do, so it probably exaggerates differences between layers. The slab's free faces can set its gap. The melt's height is fixed by an assumed volume for each oxide, which the added thickness mostly repeats.", "note": "This is one small glass. Its step scatters from glass to glass by 0.6 to 1.2 V, depending on the layer, so only the mean of many is a prediction. A state's shares are as the DFT code divides it among the atoms, and another division would give other shares.", "zero_of_the_shifts": "The blank only adds HfO₂ to HfO₂, which should shift nothing, yet its vacuum step lies 0.26 ± 0.05 V from that of the stack with no layer, for an unknown cause. So the zero of these shifts is unsure by about that much, and those from the blank were mostly more negative than the measured ones. This layer's mean shift is negative from the blank and positive from the stack with no layer, so the calculation doesn't show which way it moves a threshold.", "threshold_shift_of_all_cells_V": {"mean": -0.197, "standard_error": 0.074, "cells": 125, "mean_from_the_stack_with_no_layer": 0.069}, "r2SCAN": {"vacuum_step_hafnia_less_silica_eV": -1.391, "slab_gap_eV": 2.374, "highest_filled_state_shares": {"O": 0.95, "Si": 0.0, "Hf": 0.04, "W": 0.0, "Mo": 0.0}, "lowest_empty_state_shares": {"O": 0.36, "Si": 0.0, "Hf": 0.04, "W": 0.04, "Mo": 0.56}, "threshold_shift_V": -0.608, "largest_force_left_eV_per_angstrom": 0.102, "dopants": {"Mo": {"effective_coordination_number": 4.41, "oxygen_bond_angstrom": 1.836, "share_of_its_oxygens_on_Si": 0.0, "share_of_its_oxygens_on_Hf": 0.82}, "W": {"effective_coordination_number": 4.17, "oxygen_bond_angstrom": 1.81, "share_of_its_oxygens_on_Si": 0.08, "share_of_its_oxygens_on_Hf": 0.65}}, "Si_O_Si_bridges": 47, "oxygens_on_one_Si": 2, "O_O_bonds": 0}, "HSE06_on_that_structure": {"vacuum_step_hafnia_less_silica_eV": -1.443, "slab_gap_eV": 3.426}, "structure_from_the_learned_potentials": {"cell_angstrom": [10.5, 10.5, 31.0], "elements": "O O O O Si O O Si O O O Si O O Si O O Si O O O O O O O O O O Si O Si O Si O O Si O Si O O O O Si O Si O O Si O O Si Si Si O O Si O O O O O Si Si O Si Si O Si Si Si O O O O O O O O O O O Hf Hf O Hf Hf O O O O O O O O O O O O O Hf O Hf O Hf O O O Hf O O O O Hf O O O O O Hf O Hf O Hf Hf Hf Hf Hf Hf Hf Hf O O O Hf Hf O O Hf O O O Hf O Hf O W O W O O O O O O O O O O O O O O O Mo W O O O W W O O Mo O O W", "tags": "10111101010011110011001101001001100010001001010101010111000000010100100111211111222121211122212122222212121112221111221211211111212212222222111211111111111111111111111111111111", "positions_angstrom": [[0.833, 1.901, 9.897], [8.316, 8.392, 5.511], [4.809, 3.964, 11.769], [1.474, 0.293, 12.174], [1.722, 1.781, 12.723], [9.837, 3.766, 14.494], [6.318, 6.711, 5.332], [4.662, 2.338, 11.721], [1.421, 1.264, 5.586], [6.704, 0.515, 10.106], [6.534, 1.057, 6.011], [5.37, 5.598, 6.024], [4.604, 9.359, 10.418], [4.359, 5.039, 9.555], [8.623, 8.855, 11.558], [0.614, 2.835, 12.105], [9.181, 1.003, 5.652], [1.27, 0.757, 8.883], [7.818, 10.068, 12.283], [8.817, 1.678, 11.294], [0.269, 9.429, 5.787], [5.67, 9.144, 5.819], [8.102, 7.464, 12.197], [3.317, 7.436, 9.198], [2.613, 5.385, 7.627], [6.637, 5.62, 10.862], [7.86, 4.992, 8.188], [8.038, 2.604, 7.369], [5.058, 5.351, 10.977], [3.978, 0.631, 5.787], [2.709, 4.539, 6.243], [9.107, 6.106, 10.212], [3.702, 8.019, 10.678], [3.137, 3.019, 6.54], [5.168, 0.045, 8.084], [8.206, 8.943, 8.411], [1.298, 9.873, 9.71], [0.126, 0.5, 6.17], [1.202, 4.577, 5.65], [2.591, 0.856, 7.956], [3.297, 2.126, 12.582], [9.595, 8.329, 7.832], [6.825, 8.054, 6.093], [4.423, 6.784, 11.483], [2.78, 1.459, 6.455], [4.375, 1.542, 10.298], [8.992, 4.563, 5.849], [8.071, 6.02, 11.468], [10.44, 6.802, 5.858], [6.129, 1.763, 12.234], [10.389, 5.257, 6.331], [1.198, 9.487, 11.288], [3.793, 6.082, 8.468], [10.234, 8.938, 11.69], [9.505, 3.67, 9.949], [7.368, 0.944, 11.525], [3.939, 5.173, 5.355], [8.042, 10.459, 7.845], [7.034, 8.044, 7.722], [0.086, 0.824, 7.782], [4.993, 6.322, 7.424], [9.786, 8.22, 6.217], [7.77, 4.099, 6.838], [8.225, 8.851, 9.992], [9.235, 4.966, 9.058], [5.163, 0.223, 9.694], [6.305, 4.276, 6.18], [5.329, 0.082, 6.461], [10.146, 2.512, 10.835], [7.97, 1.132, 6.734], [10.423, 5.112, 7.966], [2.364, 8.389, 11.514], [4.67, 3.452, 22.055], [5.449, 4.951, 19.254], [5.774, 7.093, 25.614], [9.875, 8.967, 19.881], [4.593, 7.403, 19.064], [7.102, 3.357, 21.44], [7.104, 0.2, 21.59], [7.089, 1.273, 17.053], [8.536, 1.842, 23.852], [1.816, 8.839, 25.24], [4.403, 0.09, 24.141], [1.759, 1.603, 16.721], [9.65, 3.592, 24.141], [7.351, 5.434, 17.728], [5.815, 5.337, 23.658], [7.55, 7.298, 18.591], [4.317, 7.249, 14.703], [5.171, 7.075, 21.973], [8.216, 7.088, 25.666], [2.964, 0.09, 25.665], [3.288, 5.34, 23.852], [9.337, 5.482, 18.51], [0.523, 7.092, 25.612], [1.892, 6.065, 19.399], [5.774, 3.589, 25.616], [0.566, 8.838, 23.655], [2.964, 3.589, 25.668], [1.816, 5.339, 25.24], [8.215, 0.089, 25.664], [7.068, 8.839, 25.241], [1.952, 3.514, 21.812], [1.817, 1.838, 25.24], [4.496, 0.115, 21.94], [0.565, 5.34, 23.654], [4.977, 9.599, 19.779], [0.767, 8.863, 21.561], [5.742, 1.844, 19.511], [3.287, 1.841, 23.852], [8.538, 8.839, 23.851], [8.536, 5.341, 23.85], [8.794, 3.805, 20.416], [8.789, 1.445, 20.01], [8.233, 5.182, 15.942], [9.7, 3.217, 22.078], [8.215, 3.591, 25.668], [5.814, 1.832, 23.658], [5.865, 8.887, 21.58], [0.564, 1.831, 23.656], [4.766, 5.496, 15.659], [7.656, 5.588, 20.745], [7.067, 1.838, 25.242], [8.975, 6.974, 20.192], [6.061, 8.539, 18.01], [5.684, 5.125, 21.432], [1.67, 5.538, 21.672], [0.68, 4.62, 18.666], [4.402, 3.591, 24.144], [5.842, 1.882, 21.557], [2.964, 7.089, 25.666], [5.815, 8.838, 23.658], [9.846, 10.486, 21.947], [9.653, 0.091, 24.139], [7.067, 5.34, 25.242], [3.287, 8.84, 23.851], [0.524, 3.592, 25.61], [4.402, 7.092, 24.141], [5.774, 0.091, 25.614], [0.523, 0.09, 25.612], [2.956, 1.186, 19.28], [0.775, 2.072, 21.519], [10.374, 5.324, 20.648], [9.653, 7.09, 24.139], [7.681, 3.518, 18.603], [3.265, 10.326, 20.284], [3.644, 5.41, 20.873], [0.236, 2.643, 15.541], [8.43, 4.894, 12.588], [4.149, 9.084, 16.977], [2.082, 7.419, 21.978], [5.92, 6.64, 16.842], [1.934, 0.257, 21.621], [5.913, 4.015, 16.811], [2.181, 9.021, 19.813], [3.42, 3.782, 15.629], [1.306, 1.786, 14.284], [2.81, 3.792, 18.55], [6.18, 5.146, 14.211], [6.52, 9.05, 16.01], [0.813, 3.957, 16.759], [7.636, 8.364, 21.002], [3.434, 5.87, 17.205], [8.493, 10.255, 20.331], [3.789, 5.847, 18.994], [7.478, 9.897, 18.896], [9.554, 1.626, 16.187], [4.522, 1.807, 17.191], [4.833, 8.899, 15.34], [7.851, 4.392, 14.32], [4.395, 10.175, 14.28], [0.201, 2.979, 19.644], [6.285, 2.461, 17.885], [7.419, 2.764, 14.474], [9.878, 7.381, 21.993], [3.032, 2.762, 17.056]]}, "structure_after_r2SCAN": {"cell_angstrom": [10.5, 10.5, 31.0], "elements": "O O O O Si O O Si O O O Si O O Si O O Si O O O O O O O O O O Si O Si O Si O O Si O Si O O O O Si O Si O O Si O O Si Si Si O O Si O O O O O Si Si O Si Si O Si Si Si O O O O O O O O O O O Hf Hf O Hf Hf O O O O O O O O O O O O O Hf O Hf O Hf O O O Hf O O O O Hf O O O O O Hf O Hf O Hf Hf Hf Hf Hf Hf Hf Hf O O O Hf Hf O O Hf O O O Hf O Hf O W O W O O O O O O O O O O O O O O O Mo W O O O W W O O Mo O O W", "tags": "10111101010011110011001101001001100010001001010101010111000000010100100111211111222121211122212122222212121112221111221211211111212212222222111211111111111111111111111111111111", "positions_angstrom": [[0.859, 1.918, 9.894], [8.316, 8.392, 5.511], [4.814, 3.991, 11.777], [1.496, 0.289, 12.267], [1.773, 1.793, 12.779], [10.307, 4.011, 14.67], [6.318, 6.711, 5.332], [4.702, 2.368, 11.711], [1.421, 1.264, 5.586], [6.727, 0.526, 10.105], [6.534, 1.057, 6.011], [5.37, 5.598, 6.024], [4.613, 9.389, 10.417], [4.433, 5.075, 9.557], [8.644, 8.879, 11.558], [0.636, 2.803, 12.141], [9.181, 1.003, 5.652], [1.27, 0.757, 8.883], [7.83, 10.087, 12.282], [8.851, 1.673, 11.28], [0.269, 9.429, 5.787], [5.67, 9.144, 5.819], [8.144, 7.492, 12.214], [3.322, 7.436, 9.207], [2.613, 5.385, 7.627], [6.714, 5.561, 11.006], [7.86, 4.992, 8.188], [8.038, 2.604, 7.369], [5.114, 5.373, 10.992], [3.978, 0.631, 5.787], [2.709, 4.539, 6.243], [9.121, 6.111, 10.213], [3.728, 8.038, 10.672], [3.137, 3.019, 6.54], [5.168, 0.045, 8.084], [8.206, 8.943, 8.411], [1.32, 9.903, 9.75], [0.126, 0.5, 6.17], [1.202, 4.577, 5.65], [2.591, 0.856, 7.956], [3.345, 2.11, 12.56], [9.595, 8.329, 7.832], [6.825, 8.054, 6.093], [4.49, 6.82, 11.469], [2.78, 1.459, 6.455], [4.425, 1.582, 10.28], [8.992, 4.563, 5.849], [8.163, 6.027, 11.53], [10.44, 6.802, 5.858], [6.175, 1.803, 12.234], [10.389, 5.257, 6.331], [1.23, 9.511, 11.328], [3.793, 6.082, 8.468], [10.254, 8.968, 11.694], [9.529, 3.683, 9.97], [7.396, 0.963, 11.517], [3.939, 5.173, 5.355], [8.042, 10.459, 7.845], [7.034, 8.044, 7.722], [0.086, 0.824, 7.782], [4.993, 6.322, 7.424], [9.786, 8.22, 6.217], [7.77, 4.099, 6.838], [8.238, 8.862, 9.994], [9.235, 4.966, 9.058], [5.186, 0.245, 9.69], [6.305, 4.276, 6.18], [5.329, 0.082, 6.461], [10.181, 2.518, 10.847], [7.97, 1.132, 6.734], [10.423, 5.112, 7.966], [2.398, 8.405, 11.529], [5.24, 3.602, 22.427], [5.957, 4.959, 19.617], [6.34, 7.242, 25.978], [10.443, 9.11, 20.25], [5.269, 7.462, 19.513], [7.649, 3.487, 21.762], [7.663, 0.35, 21.946], [7.616, 1.463, 17.462], [9.103, 1.99, 24.216], [2.383, 8.987, 25.604], [4.969, 0.238, 24.505], [2.28, 1.798, 16.761], [10.217, 3.74, 24.505], [7.975, 5.591, 17.954], [6.381, 5.485, 24.022], [8.138, 7.433, 18.901], [4.792, 7.476, 15.09], [5.748, 7.224, 22.356], [8.782, 7.236, 26.03], [3.53, 0.238, 26.029], [3.854, 5.488, 24.217], [9.908, 5.63, 18.808], [1.09, 7.24, 25.976], [2.476, 6.124, 19.764], [6.34, 3.738, 25.98], [1.132, 8.986, 24.019], [3.531, 3.738, 26.032], [2.382, 5.488, 25.604], [8.782, 0.237, 26.028], [7.635, 8.987, 25.606], [2.497, 3.64, 22.178], [2.383, 1.986, 25.604], [5.048, 0.256, 22.274], [1.131, 5.488, 24.018], [5.558, 9.728, 20.121], [1.315, 8.996, 21.928], [6.226, 2.032, 19.858], [3.854, 1.989, 24.216], [9.105, 8.987, 24.215], [9.102, 5.489, 24.214], [9.347, 3.958, 20.762], [9.36, 1.597, 20.381], [8.735, 5.358, 16.132], [10.244, 3.381, 22.432], [8.781, 3.739, 26.032], [6.381, 1.98, 24.022], [6.426, 9.03, 21.943], [1.13, 1.979, 24.02], [5.298, 5.722, 16.0], [8.203, 5.739, 21.092], [7.633, 1.986, 25.606], [9.528, 7.12, 20.523], [6.637, 8.681, 18.393], [6.257, 5.268, 21.818], [2.224, 5.664, 22.019], [1.24, 4.745, 18.97], [4.968, 3.739, 24.508], [6.385, 2.024, 21.914], [3.531, 7.238, 26.03], [6.382, 8.986, 24.022], [10.43, 10.648, 22.313], [10.219, 0.239, 24.503], [7.634, 5.488, 25.606], [3.854, 8.988, 24.215], [1.09, 3.74, 25.974], [4.969, 7.24, 24.505], [6.341, 0.239, 25.978], [1.09, 0.238, 25.976], [3.48, 1.18, 19.444], [1.304, 2.212, 21.88], [10.923, 5.484, 20.964], [10.219, 7.239, 24.503], [8.225, 3.702, 18.928], [3.816, 10.435, 20.574], [4.22, 5.57, 21.266], [0.687, 2.871, 15.741], [8.684, 4.998, 12.689], [4.597, 9.137, 17.495], [2.608, 7.537, 22.373], [6.502, 6.829, 17.162], [2.502, 0.424, 21.897], [6.458, 4.208, 17.134], [2.778, 9.068, 20.194], [3.954, 4.029, 15.9], [1.506, 1.898, 14.366], [3.312, 3.866, 18.788], [6.636, 5.327, 14.499], [6.937, 9.331, 16.426], [1.294, 4.122, 17.014], [8.185, 8.517, 21.334], [4.01, 6.047, 17.598], [9.05, 10.406, 20.688], [4.389, 5.944, 19.376], [8.063, 10.05, 19.243], [9.971, 1.935, 16.439], [5.053, 2.003, 17.445], [5.223, 9.113, 15.831], [8.302, 4.559, 14.499], [4.637, 10.43, 14.902], [0.751, 3.133, 19.99], [6.794, 2.668, 18.25], [7.86, 2.932, 14.629], [10.42, 7.525, 22.348], [3.55, 2.92, 17.249]]}, "run_times": ["melt and quench of 2 cells with the learned potential PET-MAD, 64 runs (176 atoms): 2,081 to 5,469 s each on 4 vCPUs (AMD EPYC, Intel Xeon).", "r²SCAN relaxation, 127 runs (176 atoms): 154 to 815 s each on 16 vCPUs (AMD EPYC, Intel Xeon).", "HSE06 single point, 4 runs (176 atoms): 682 to 804 s each on 16 vCPUs (AMD EPYC, Intel Xeon)."]}